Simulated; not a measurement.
{"formula": "Tb2S3", "space_group": "Pnma", "property": "point defect", "of": {"defect": "Ca on Tb's site", "site": ["Tb", "4c", 0.1919, 0.25, 0.504]}, "method": {"name": "HSE06 supercell at one k-point, with the atoms held where r²SCAN left them after a search in PBEsol, and corrected for its size", "program": "VASP 6.6.1, with our DFT code for the band gap and the permittivities, and pydefect 0.10.1 for the correction"}, "notes": ["This Ca has no valence electron left to give once the defect's charge is −1, so at +1 the further holes are on the host's atoms. Only the nearest neighbours are listed, so longer bonds may be left out.", "The remaining notes are on the crystal's structure and ground state.", "Tb is calculated as trivalent, with its 4f electrons held in the core, so their moment and levels are left out. Its PAW file is pslibrary's, regenerated with an added f projector that was set by agreement with VASP."], "values": {"host_band_gap_eV": 1.32, "stable_charges": [1, -1], "transition_levels": [{"charges": "+1/-1", "above_valence_band_eV": 0.3, "below_conduction_band_eV": 1.02}]}, "structure": {"cell": {"a": 10.676, "b": 3.886, "c": 10.503}, "sites": [["Tb", "4c", 0.01, 0.25, 0.1866], ["Tb", "4c", 0.1919, 0.25, 0.504], ["S", "4c", 0.1193, 0.25, 0.9444], ["S", "4c", 0.2724, 0.25, 0.1961], ["S", "4c", 0.454, 0.25, 0.8731]], "relaxed_in": "r²SCAN", "starting_structure": "a calculated one from the Materials Project"}, "ground_state": {"method": "r²SCAN", "program": "our DFT code", "energy_above_hull_meV_per_atom": 0, "magnetic_order_without_4f_moments": "none"}, "notes_on_the_results": {"notes": ["Charges from +1 to −1 were calculated, in a supercell of 60 atoms whose images lie 10.5 Å apart. There, at one mean-value k-point, away from Γ, VASP relaxed ten defect structures with PBEsol, and then, with r²SCAN, the best at each charge that the defect held. A relaxation stops, often at its first step in the second functional, once it is predicted to gain under 4 meV more in the first or 8 meV in the second, and that gain is counted. One that runs out of steps may have up to 50 meV left. The size correction (after Kumagai and Oba) uses a static permittivity of 16.9 to 18.4 by axis. Of two sites it is on the one that is lowest at a charge of −1, by 0.07 eV in PBEsol. Its other charges were started only there, and on another site its levels may differ.", "VASP then ran HSE06 on three of the defect's structures and on the perfect cell, with the atoms held. Those are the states that were stable in r²SCAN or might become so, and the hybrid hasn't tested any other charge. The valence-band top is the perfect cell's highest level, moved by r²SCAN's step from its k-point to the true top, and the gap of 1.3 eV is HSE06's by our DFT code. The 4f electrons of Tb are held in the core, so any band edge, level or trapping that they would bring is left out.", "As the Fermi level rises through the gap, the defect's charge goes from +1 to −1. (+1/−1) lies 0.30 eV above the valence-band top and 1.02 eV below the conduction-band bottom. It takes more than one electron at once (negative U), and there the charge 0 lies 0.25 eV higher.", "Counting from the valence-band top, the study from r²SCAN's energies, in the same gap, has (+1/−1) at 0.24 eV.", "At a charge of −1, it has 7 S at 2.86 to 2.95 Å, where Tb had 8 S at 2.83 to 3.35 Å (of which 1 S is now 3.56 Å away). At a charge of +1, it has 8 S at 2.75 to 3.35 Å, where Tb had 8 S at 2.83 to 3.35 Å, and two S have formed a bond of 2.14 Å.", "The remaining notes are on the crystal's structure and ground state.", "At its size, the gap in r²SCAN is typically 20 to 40% too narrow, by our tests, and can be under half the real one."], "on_the_method": {"known_error": "Only two deep acceptors' levels were checked, which were 0.06 and 0.13 eV deeper than measured."}}, "run_times": {"this_property": ["Our DFT code, r²SCAN single point (20 atoms, 24 k-points): 10 s on 4 vCPUs (AMD EPYC).", "Our DFT code, HSE06 single point (20 atoms, 32 k-points): 84 s on 32 vCPUs (AMD EPYC).", "Our DFT code, r²SCAN single point with band energies (20 atoms, 48 k-points, bands at 4 k-points): 20 s on 4 vCPUs (AMD EPYC).", "Our DFT code, r²SCAN DFPT Γ-point phonons, permittivity and Born charges with their ground state (20 atoms, 72 k-points, 432-point k-mesh for the field's response in a reduced basis): 13 min on 16 vCPUs (AMD EPYC).", "pydefect, finite-size charge corrections, 19 runs: 2 to 4 s each on 4 vCPUs, summing to 55 s.", "Its runs, timed or not, include those on the perfect crystal, and the semilocal search for the defect's structures."]}}